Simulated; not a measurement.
{"formula": "UO3", "space_group": "Pm-3m", "property": "doping limits", "method": {"name": "r²SCAN supercells of the charged native defects, at one k-point, corrected for their size, and set against HSE06's band edges", "program": "VASP 6.6.1, with our DFT code for the band edges and the permittivity, and pydefect 0.10.1 for the correction", "known_error": "Where two crystals' limits differed by 0.75 eV or more, the one with the lower value had reached the higher measured carrier density in 26 of 26 p-type pairs, mostly against three oxides, and 36 of 47 n-type ones, and in wide gaps the limits can be too hopeful by 0.7 eV or more."}, "notes": ["The limits are from vacancies of U and O; interstitial U and O; the antisites O on U and U on O. Net charges are in brackets, with any spin. With its electrons paired, each is taken at its usual charges, or, if it has none, at growing charges of both signs, up to one that is too great for it, and beyond 4 only as far as its ions' full charges lead. Unpaired electrons are tried where one of those states has a level for them. A listed state needn't be the defect's stable one anywhere in the gap, and at a high charge may include carriers that the host traps beside it. The supercell has 48 atoms, and its images lie 10.1 Å apart. There, at one mean-value k-point, away from Γ, VASP relaxed 44 defect structures with PBEsol, and then, with r²SCAN, each defect's best at each charge that it held. A relaxation stops, often at its first step in the second functional, once it is predicted to gain under 4 meV more in the first or 8 meV in the second, and that gain is counted. One that runs out of steps may have up to 50 meV left. The size correction (after Kumagai and Oba) uses a static permittivity of 23.", "A limit is the Fermi level at which the first of these native defects costs nothing, and says nothing of whether a dopant dissolves or is shallow.", "The remaining notes are on the crystal's structure and ground state.", "A real form can lie above another if it is made at high pressure or temperature. DFT can also misrank two forms, as r²SCAN puts rutile above anatase, and hcp Co above bcc.", "Where empty 5f levels set the gap, that in r²SCAN can be far narrower than a hybrid functional's, and we haven't tested it against measurement.", "With spin–orbit coupling a gap in r²SCAN is usually too narrow, so it needn't be nearer the real one than the gap without."], "caution": "Some of these results are doubtful; see the notes after them.", "values": {"host_band_gap_eV": 3.24, "p_type_limit_above_valence_band_eV": null, "n_type_limit_below_conduction_band_eV": null, "growth_for_these_limits": "the one that needs the least gas"}, "structure": {"cell": {"a": 4.14}, "sites": [["U", "1a", 0, 0, 0], ["O", "3d", 0.5, 0, 0]], "relaxed_in": "r²SCAN", "starting_structure": "a measured one from the Crystallography Open Database"}, "ground_state": {"method": "r²SCAN", "program": "our DFT code", "energy_above_hull_meV_per_atom": 19, "magnetic_order": "none"}, "notes_on_the_results": {"notes": ["The perfect crystal gains by a distortion that a defect or a carrier set off in another calculation, so it is probably unstable at 0 K, and these numbers are for the undistorted form.", "Aligned by the mean electrostatic potential, HSE06's valence-band top lies 0.70 eV below r²SCAN's, and its conduction-band bottom 0.68 eV above r²SCAN's, whose gap is 1.86 eV with the supercell's settings. These values leave out spin–orbit coupling, which narrows the ground state's gap by 0.84 eV. HSE06 can make a gap this wide too narrow, and both limits too hopeful. In our tests the limits were up to 0.7 eV too hopeful in main-group oxides and nitrides, and the gaps fell shortest in salts, while those of titanates and a tantalate were about right. The chemical potentials are bounded by the crystal's competing phases, calculated in our DFT code with r²SCAN at 0 K, and by O₂ at 1000 K and 1 bar, with free energies from CODATA and the NIST-JANAF tables. Any lower form of its own formula is ignored.", "p-type limit: not settled, since the whole cell rearranged around U on O (6+), U on O (8+), U on O (5+) and U on O (7+), which might pin first. The structures that did settle put it at 1.40 eV or more, counted from the valence-band top into the gap. With the Fermi level at that value, interstitial U (6+) costs nothing. This is with chemical potentials, counted from the elements at 0 K, of −10.44 eV for U and −0.81 eV for O, in equilibrium with solid U₃O₈. By these energies the crystal can't form from O₂ at 1000 K and 1 bar (−1.10 eV for O), so the growth that needs the least of that gas is taken, whether or not it is the best. For p-type doping it is usually the worst.", "In that growth, with the Fermi level at the valence-band top, the formation energies, in the order in which the donors would pin it, are −8.42 eV for interstitial U (6+), −6.87 eV for interstitial U (5+, spin 1/2), −1.91 eV for the O vacancy (2+), −2.83 eV for U on O (4+, spin 1), −0.81 eV for U on O (3+, spin 5/2) and 0.44 eV for the O vacancy (+, spin 1/2). Interstitial U (6+) has 7 O at 2.10 to 2.31 Å, and 6 O atoms have moved 0.7 to 0.9 Å towards it.", "n-type limit: not settled, since the whole cell rearranged around O on U (6−), which might pin first. The structures that did settle put it at 0.37 eV or more, counted from the conduction-band bottom into the gap. With the Fermi level at that value, the U vacancy (6−) costs nothing. This is in the same growth.", "In that growth, with the Fermi level at the conduction-band bottom, the formation energies, in the order in which the acceptors would pin it, are −2.22 eV for the U vacancy (6−), −0.30 eV for interstitial O (2−), 0.77 eV for the U vacancy (5−, spin 1/2), 2.48 eV for O on U (5−, spin 3/2), 1.12 eV for interstitial O (−, spin 1/2), 5.32 eV for O on U (2−) and 8.47 eV for O on U (−, spin 1/2). For O on U (4−) and O on U (3−) there is only a rough estimate from PBEsol, by which each would pin the Fermi level later. Around the U vacancy (6−), its 6 nearest O (at first 2.07 Å away) move about 0.2 Å outwards.", "O on U (2+) and O on U (+) are left out, since each doesn't hold that charge here, and takes electrons from the valence band or from distant atoms. U on O (2+), O on U (8−), U on O (2−) and U on O (−) are left out, since each doesn't hold that charge here, and gives electrons to the conduction band or to distant atoms. Whether a defect holds a charge was tested only in PBEsol or r²SCAN, so a state that is left out might be held with the Fermi level between r²SCAN's band edge and HSE06's. One of the runs for each of O on U (8−) and O on U (−, spin 1/2) gave no usable energy, so a cheaper form may have been missed. A hole or an electron in a wide orbital that is made of a band's own states is taken to move with that band's edge from r²SCAN to HSE06. The formation energies above include that change, which is 0.70 eV for the U vacancy (5−, spin 1/2) and 0.70 eV for O on U (−, spin 1/2).", "The remaining notes are on the crystal's structure and ground state.", "The crystal lies 19 meV per atom above another structure of this formula, one from our own calculations in space group I4/mmm."]}, "run_times": {"this_property": ["Our DFT code, r²SCAN single point (4 atoms, 128 k-points): 2 s on 4 vCPUs (AMD EPYC).", "Our DFT code, HSE06 single point (4 atoms, 128 k-points): 5 s on 16 vCPUs (Intel Xeon).", "Our DFT code, r²SCAN single point with band energies (4 atoms, 256 k-points, bands at 4 k-points): 6 s on 4 vCPUs (Intel Xeon).", "Our DFT code, r²SCAN DFPT Γ-point phonons, permittivity and Born charges with their ground state (4 atoms, 256 k-points, 256-point k-mesh for the field's response in a reduced basis, 800-point k-mesh for the sum of the electric susceptibility): 91 s on 4 vCPUs (Intel Xeon).", "pydefect, finite-size charge corrections, 73 runs: 1 to 4 s each on 4 vCPUs, summing to 2.5 min.", "Its runs, timed or not, include those on the perfect crystal, and any on an element, but not those behind its hull of competing phases."]}}